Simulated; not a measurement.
{"formula": "CuZn2WO6", "space_group": "P2_1/c", "property": "magnetic ordering temperature, exchange couplings and magnons", "method": {"name": "r²SCAN+U (U = 3 eV on Cu and 3 eV on W) fit to collinear orders' energies, with a classical Monte Carlo", "program": "The DFT code and UppASD 6.0.2", "known_error": "Our tests had too few crystals with such spins to give its error."}, "notes": ["The couplings are from the energies of collinear orders, with the relaxed crystal held. 17 runs were made, in cells of up to 40 atoms. The k-meshes have 24 to 48 points.", "The magnons are from linear spin-wave theory without anisotropy.", "Without a U, this fit gave KCuF₃ five times its measured temperature, so with spins on Cu its temperatures may be far too high.", "The Curie–Weiss temperature is much rougher than an ordering temperature, and can have the wrong sign where couplings compete.", "A coupling's neighbours are the number of such pairs that an atom of its first site has, on average.", "With the same couplings, quantum spins S would have mean-field and Curie–Weiss temperatures (S + 1)/S times as large as these classical ones.", "With a U the couplings and magnons may still be too strong. Classical spins order too low, which can hide that in the temperature.", "The values leave out spin–orbit coupling.", "The remaining notes are on the crystal's structure and ground state.", "In our tests on ten oxides and oxychlorides of divalent Cu, the gap in r²SCAN with a U missed measured ones by 0.4 eV on average, and was from 1.0 too narrow to 0.4 too wide.", "r²SCAN+U can choose the wrong magnetic order, or give one to a crystal that really has none."], "caution": "Some of these results are doubtful; see the notes after them.", "structure": {"cell": {"a": 4.993, "b": 5.082, "c": 9.76, "beta": 121.46}, "sites": [["Cu", "2a", 0, 0, 0], ["Zn", "4e", 0.2287, 0.0267, 0.7352], ["W", "2d", 0.5, 0, 0.5], ["O", "4e", 0.2226, 0.699, 0.3989], ["O", "4e", 0.1345, 0.187, 0.4545], ["O", "4e", 0.4319, 0.115, 0.2964]], "relaxed_in": "r²SCAN+U (U = 3 eV on Cu and 3 eV on W)", "starting_structure": "a calculated one from the Alexandria database"}, "values": {"neel_temperature_K": 15, "mean_field_temperature_K": 32, "curie_weiss_temperature_K": -26, "model_keeps_the_order": true, "magnon_bandwidth_meV": 18, "fastest_magnon_speed_km_per_s": 11, "slowest_magnon_speed_km_per_s": 0.2, "mean_spins_with_what_they_induce_μB": {"Cu": 1.0}, "chief_couplings": [{"pair": "Cu–Cu", "distance_Å": 4.99, "neighbours": 2, "spins": "opposed", "J_meV": -0.91}, {"pair": "Cu–Cu", "distance_Å": 5.08, "neighbours": 2, "spins": "parallel", "J_meV": 0.28}, {"pair": "Cu–Cu", "distance_Å": 5.46, "neighbours": 4, "spins": "opposed", "J_meV": 0.03}, {"pair": "Cu–Cu", "distance_Å": 5.5, "neighbours": 4, "spins": "parallel", "J_meV": 0.05}, {"pair": "Cu–Cu", "distance_Å": 7.12, "neighbours": 2, "spins": "opposed", "J_meV": -2.9}, {"pair": "Cu–Cu", "distance_Å": 8.33, "neighbours": 2, "spins": "opposed", "J_meV": 0.01}]}, "ground_state": {"method": "r²SCAN+U", "program": "dft", "energy_above_hull_meV_per_atom": 95, "magnetic_order": "antiferromagnetic"}, "notes_on_the_results": {"notes": ["They are fitted to E = −Σ J e·e over pairs of unit vectors, so a positive J favours parallel spins. There are 6 couplings, out to 8.3 Å, which take in those of longer bonds. The fit has no separate term for one bond within that reach, at 7.12 Å, so its coupling is either missing or taken in by others. The fit misses the energies by 0.00 meV per spin, where those energies span 7.8 meV per spin.", "All of one atom's couplings add up to: Cu +8.23 meV. In such a sum each counts as positive where it favours this order. In the model, parallel spins lie 7.5 meV per spin above this order, with the structure held.", "In the model this order is stable against every small turn, so no spiral, canting or other order lies lower.", "In one direction its order has next to no stiffness, since its layers or chains are hardly coupled or since couplings cancel, and a lone layer or chain of such spins never quite orders. So the Monte Carlo's figure is only an estimate: the temperature at which the order spreads across the finite sample that was simulated, or across one of its layers. Whether and where the real crystal orders would depend on its anisotropy and on quantum fluctuations, which are left out.", "The remaining notes are on the crystal's structure and ground state.", "Another structure of this formula, one from the Materials Project in space group P1, lies 17 meV per atom below the crystal."]}, "run_times": {"this_property": ["r²SCAN+U single point, 16 runs (spin-polarised): from 13 s to 59 s (both of those: 40 atoms, 24 k-points) on 16 vCPUs, summing to 7.6 min.", "r²SCAN+U single point (20 atoms, 48 k-points, spin-polarised): 30 s on 4 vCPUs (Intel Xeon).", "UppASD, classical Heisenberg Monte Carlo temperature scan with the model's ground state and spin waves (4 spins and 32 couplings per cell, supercells of some thousands of spins): 24 s on 16 vCPUs (AMD EPYC).", "Together these used 2.2 vCPU-hours."]}}